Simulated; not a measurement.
{"formula": "YCuOS", "space_group": "P4/nmm", "property": "electric field gradients and quadrupole couplings", "method": {"name": "r²SCAN", "program": "dft", "known_error": "In our tests on 74 crystals, 83 quadrupole couplings of various elements lay typically 10% from the measured ones, and within 25% four times in five, though small ones can be far off."}, "notes": ["The gradients are for atoms at rest. Vzz is the tensor's principal value of largest size. A coupling is the size of eQVzz/h, for the isotope's tabulated quadrupole moment Q (Stone, IAEA, INDC(NDS)-0833, 2021).", "The remaining notes are on the crystal's structure and ground state.", "r²SCAN puts Cu's and Ag's filled d levels too high, so such a compound's gap is typically 0.6 to 1.1 eV too narrow, and can close."], "values": {"sites": {"Y": {"Vzz_1e21_V_per_m2": 6.74, "asymmetry": 0.0}, "Cu": {"Vzz_1e21_V_per_m2": -0.158, "asymmetry": 0.0, "Vzz_axis": "along c", "isotope": "63Cu", "quadrupole_coupling_size_MHz": 0.842, "highest_NQR_line_MHz": 0.421}, "O": {"Vzz_1e21_V_per_m2": 1.29, "asymmetry": 0.0, "isotope": "17O", "quadrupole_coupling_size_MHz": 0.797, "highest_NQR_line_MHz": 0.239}, "S": {"Vzz_1e21_V_per_m2": -0.62, "asymmetry": 0.0, "isotope": "33S", "quadrupole_coupling_size_MHz": 1.05, "highest_NQR_line_MHz": 0.523}}}, "structure": {"origin_choice": 2, "cell": {"a": 3.809, "c": 8.348}, "sites": [["Y", "2c", 0.25, 0.25, 0.3636], ["Cu", "2a", 0.75, 0.25, 0], ["O", "2b", 0.75, 0.25, 0.5], ["S", "2c", 0.25, 0.25, 0.8262]], "relaxed_in": "r²SCAN", "starting_structure": "a calculated one from the Open Quantum Materials Database"}, "ground_state": {"method": "r²SCAN", "program": "dft", "energy_above_hull_meV_per_atom": 36, "magnetic_order": "none"}, "notes_on_the_results": {"notes": ["By Löwdin's projections, Cu's d orbitals hold 9.83 electrons, and dxy + dx²−y² − (dxz + dyz)/2 − dz² is 0.00, with z along the axis of Vzz. These counts move charge from anions to cations, so they compare only between sites with like neighbours, and to about 0.03 electron. A positive imbalance makes Vzz more positive, but uneven p orbitals, which aren't counted, often outweigh it."]}, "run_times": {"this_property": ["r²SCAN single point with electric field gradients (8 atoms, 294 k-points): 8 s on 4 vCPUs (AMD EPYC).", "r²SCAN single point (8 atoms, 294 k-points): 9 s on 4 vCPUs (AMD EPYC).", "Together these used 68 vCPU-seconds."]}}